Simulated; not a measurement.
{"material": "ZnS with Ca on 4.17% of the cation sites, stress-free", "series": ["Wurtzites with 2 Ca on cation sites, in a cell of 48 formula units, stress-free: the host changes", "ZnS with 2 X on cation sites, in a cell of 48 formula units, stress-free: the element X changes", "ZnS with n Ca on cation sites, in a cell of 48 formula units, stress-free: the number n changes"], "method": "Plane-wave PAW DFT in our DFT code, with static nuclei, in a neutral periodic cell of 48 formula units, Zn46Ca2S48. Structures were searched with the learned potential PET-MAD, which also proposed the steps, and relaxed on r²SCAN+rVV10's forces at the k-point (¼, ¼, ¼). Values in r²SCAN, PBEsol and LDA are each relaxed again in that functional, on its own lattice, and HSE06's are single points on the r²SCAN+rVV10 structures. Energies, gaps and charges are taken on four k-points that include Γ, after a search for lower electronic states, which also tries spin in the main method, and in the others if the gap is narrow. A gap is between the last filled and the first empty level there, a defect's included. The smooth cutoff is centred at 570 eV, or 510 eV in HSE06. The cell's size and c/a are free, and it keeps its hexagonal shape. The cations are in one fixed quasi-random arrangement. Coordinations are Hoppe's effective ones, with their weighted bond lengths. The dopants' and vacancies' sites aren't searched again in the reversed state, so it can differ in energy. Uniform reversal is a climbing elastic band on which the columns of atoms along c are held in step. The atoms are otherwise free. A barrier is its top over the starting state. That top wasn't tested for a second unstable direction, so a lower way may lie beside it. The polarisation is half the charge that a reversal moves along c, by Berry phases. Those phases, and the images' and the reversed state's energies, are at (¼, ¼, ¼). The steepest slope is the field along c at which the band's own path would run downhill throughout. Nothing is relaxed in a field, so it only estimates the intrinsic coercive field. Real films switch by nuclei and moving walls, at lower fields. The free path holds no atoms, and its barrier depends on the cell's size. It was searched with PET-MAD, on which its way between the saddles rests. The other methods have only the saddle that is highest in the main one.", "known_errors": ["The checks against measurements give mean differences, for r²SCAN+rVV10 unless another method is named. Our marks were set beforehand. A value's is in brackets, and changes between compositions or stresses have to be within 50% of their size, with 80% going the right way.", "The polarisation, against the remanent one of AlScN, AlBN, AlYN, AlGdN, GaScN and ZnMgO films: 7% off on 15 values (mark 10%); the changes are 37% off; 6 of 6 go the right way. This met our marks.", "The steepest slope of a uniform reversal's energy against its polarisation, in stress-free cells, against alloy films' coercive fields: 4.0 times as large on 9 values (mark 50%). This missed our marks. In clamped AlScN it's 6 times. Films switch by nuclei and moving walls.", "That slope's relative changes, against those of coercive fields: the changes are 39% off; 12 of 14 go the right way. This met our marks.", "Barriers have no measured values. Other dopants weren't checked, nor the effects of vacancies.", "VASP's r²SCAN+rVV10 differs by 1% on 6 barriers (of 228 meV per formula unit on average).", "In undoped crystals, on 24 barriers (of 409 meV per formula unit on average), the differences from the RPA are 3% for r²SCAN+rVV10, 4% for r²SCAN, 8% for PBEsol, 4% for LDA and 2% for HSE06.", "The free path is searched twice, the second time harder, and the lower sound one is kept. ", "Our DFT code warns that the Berry phases' mesh is coarse, but 2×2×4 k-points changed 7 polarisations by 0.2% at most.", "Another quasi-random arrangement of the dopants changed 12 uniform barriers by 4% on average, and 19 meV per formula unit at most."], "starting_state": {"r²SCAN+rVV10": {"a_A": 3.82, "c_A": 6.252, "c_over_a": 1.637, "mean_u": 0.3748, "least_and_most_buckling_of_a_column_A": [0.61, 0.82], "volume_per_cation_site_A3": 39.5, "by_element": {"Zn": {"coordination": 4.0, "bond_A": 2.33, "bader_charge_e": 0.97}, "Ca": {"coordination": 4.0, "bond_A": 2.63, "bader_charge_e": 1.5}, "S": {"coordination": 3.9, "bond_A": 2.335, "bader_charge_e": -0.99}}}, "gap_eV": {"r²SCAN+rVV10": 2.78, "HSE06": 3.49}}, "uniform_reversal": {"by the layered hexagonal structure": {"motion": "Each buckled layer flattens, and buckles the other way.", "barrier_meV_per_formula_unit": {"r²SCAN+rVV10": 317.8, "r²SCAN": 316.5, "PBEsol": 310.0, "LDA": 326.7, "HSE06": 307.6}, "polarisation_uC_per_cm2": {"r²SCAN+rVV10": 62.9, "r²SCAN": 62.3, "PBEsol": 63.2, "LDA": 64.8}, "steepest_slope_as_a_field_there_and_back_MV_per_cm": {"r²SCAN+rVV10": [30.6, 30.5], "r²SCAN": [29.4, 29.5], "PBEsol": [33.5, 33.0], "LDA": [36.8, 36.4]}, "reversed_state's_energy_meV_per_formula_unit": {"r²SCAN+rVV10": 0.0, "r²SCAN": 0.0, "PBEsol": 0.0, "LDA": 0.0}, "r²SCAN+rVV10": {"anions'_mean_travel_against_the_cations_A": 1.565, "effective_charge_of_an_anion_over_that_travel_e": -1.98, "images": {"charge_switched_uC_per_cm2": [0.0, 2.2, 6.6, 16.2, 29.9, 45.5, 62.9, 80.5, 96.2, 109.9, 119.3, 123.6, 125.7], "energy_meV_per_formula_unit": [0.0, 9.9, 43.4, 110.5, 203.5, 284.4, 317.9, 283.7, 201.3, 108.0, 42.1, 9.5, 0.0], "largest_force_left_eV_per_A": 0.03}}, "top": {"r²SCAN+rVV10": {"a_A": 3.964, "c_A": 5.825, "c_over_a": 1.469, "mean_u": 0.5, "least_and_most_buckling_of_a_column_A": [0.0, 0.0], "volume_per_cation_site_A3": 39.64, "by_element": {"Zn": {"coordination": 3.4, "bond_A": 2.307, "bader_charge_e": 1.0}, "Ca": {"coordination": 4.8, "bond_A": 2.675, "bader_charge_e": 1.48}, "S": {"coordination": 3.4, "bond_A": 2.318, "bader_charge_e": -1.02}}}, "gap_eV": {"r²SCAN+rVV10": 1.94, "HSE06": 2.65}}}}, "lowest_free_path_found": {"search": "PET-MAD relaxed 10 paths, towards 1 reversed state. The one that was kept, by its r²SCAN+rVV10 top, began as the route by the layered hexagonal structure, taken by single columns. It has 20 high summits in PET-MAD, of which r²SCAN+rVV10 refined 3.", "barrier_meV_per_formula_unit": {"r²SCAN+rVV10": 79.0, "r²SCAN": 73.4, "PBEsol": 72.4, "LDA": 79.9, "HSE06": 68.4}, "r²SCAN+rVV10": {"barrier_eV_per_cell": 3.79, "barrier_over_the_lowest_uniform_one": 0.25, "columns_at_the_top": {"under a fifth of the way": 15, "on their way": 1, "over four fifths of the way": 8}}, "top": {"r²SCAN+rVV10": {"a_A": 3.844, "c_A": 6.297, "c_over_a": 1.638, "mean_u": 0.4626, "least_and_most_buckling_of_a_column_A": [-0.87, 0.81], "volume_per_cation_site_A3": 40.28, "by_element": {"Zn": {"coordination": 4.0, "bond_A": 2.329, "bader_charge_e": 0.97}, "Ca": {"coordination": 4.1, "bond_A": 2.682, "bader_charge_e": 1.51}, "S": {"coordination": 3.9, "bond_A": 2.334, "bader_charge_e": -1.0}}}, "gap_eV": {"r²SCAN+rVV10": 2.73, "HSE06": 3.42}}}, "changes": {"from": "ZnS, stress-free", "the barrier to uniform reversal by the layered hexagonal structure, in meV per formula unit": {"r²SCAN+rVV10": -31.9, "r²SCAN": -32.4, "PBEsol": -31.2, "LDA": -34.9, "HSE06": -27.5, "methods_agree_on_the_sign": "yes"}, "the barrier on the lowest free path found, in meV per formula unit": {"r²SCAN+rVV10": -8.8, "r²SCAN": -7.5, "PBEsol": -8.5, "LDA": -10.2, "HSE06": -5.3, "methods_agree_on_the_sign": "yes"}, "the polarisation that reverses by the layered hexagonal structure, in μC/cm²": {"r²SCAN+rVV10": -1.3, "r²SCAN": -1.2, "PBEsol": -1.2, "LDA": -1.3, "methods_agree_on_the_sign": "yes"}}, "r²SCAN+rVV10_structure_at_the_top_by_the_layered_hexagonal_structure": {"cell_A": [[11.893, 0.0, 0.0], [0.0, 13.733, 0.0], [0.0, 0.0, 11.651]], "fractional_positions": {"Zn": "0.0043 0.9973 0.9587; 0.1709 0.2495 0.9544; 0.0063 0.1682 0.2047; 0.1662 0.4195 0.2136; 0.9929 0.0034 0.4778; 0.1578 0.2621 0.4834; 0.9993 0.1660 0.7322; 0.1660 0.4186 0.7243; 0.0007 0.5006 0.9550; 0.1674 0.7524 0.9649; 0.0071 0.6632 0.2099; 0.1643 0.9142 0.2456; 0.9937 0.4984 0.4829; 0.1613 0.7359 0.4716; 0.9957 0.6693 0.7285; 0.1657 0.9135 0.6934; 0.3331 0.9996 0.9676; 0.4956 0.2470 0.9562; 0.3284 0.1714 0.2460; 0.4909 0.4056 0.2062; 0.5091 0.2611 0.4812; 0.3338 0.1681 0.6927; 0.5043 0.4197 0.7312; 0.3330 0.4998 0.9555; 0.4989 0.7543 0.9960; 0.3259 0.6625 0.2090; 0.4974 0.9269 0.2443; 0.3341 0.5012 0.4843; 0.5027 0.7397 0.4430; 0.3368 0.6693 0.7305; 0.5011 0.9123 0.6914; 0.6632 0.9974 0.9569; 0.8340 0.2480 0.9624; 0.6659 0.1655 0.2032; 0.8422 0.4045 0.2041; 0.6741 0.0042 0.4784; 0.8338 0.2472 0.4746; 0.6669 0.1668 0.7318; 0.8291 0.4172 0.7328; 0.6663 0.4985 0.9947; 0.8343 0.7531 0.9939; 0.8387 0.9308 0.2157; 0.6716 0.4953 0.4414; 0.8357 0.7525 0.4418; 0.6668 0.6671 0.7199; 0.8326 0.9143 0.7227", "Ca": "0.3316 0.0025 0.4690; 0.6684 0.6642 0.2184", "S": "0.0067 0.0046 0.2152; 0.1669 0.2543 0.2162; 0.0019 0.1675 0.4729; 0.1636 0.4251 0.4685; 0.0008 0.9989 0.7213; 0.1666 0.2513 0.7215; 0.0017 0.1663 0.9641; 0.1670 0.4167 0.9694; 0.9981 0.4991 0.2146; 0.1670 0.7498 0.2148; 0.9933 0.6620 0.4722; 0.1448 0.9021 0.4685; 0.9983 0.5004 0.7232; 0.1664 0.7483 0.7216; 0.9992 0.6677 0.9661; 0.1695 0.9168 0.9707; 0.3281 0.0046 0.2272; 0.4973 0.2428 0.2160; 0.3329 0.1933 0.4727; 0.5028 0.4238 0.4714; 0.3334 0.9995 0.7102; 0.5006 0.2513 0.7214; 0.3324 0.1639 0.9660; 0.4993 0.4153 0.9660; 0.3343 0.4989 0.2210; 0.4793 0.7618 0.2184; 0.3337 0.6667 0.4735; 0.5208 0.9049 0.4690; 0.3340 0.5004 0.7188; 0.5027 0.7492 0.7207; 0.3346 0.6664 0.9659; 0.4973 0.9174 0.9667; 0.6663 0.9999 0.2139; 0.8365 0.2416 0.2190; 0.6656 0.1678 0.4664; 0.8331 0.4124 0.4712; 0.6653 0.0003 0.7215; 0.8329 0.2500 0.7180; 0.6660 0.1663 0.9685; 0.8334 0.4154 0.9659; 0.6671 0.4734 0.2147; 0.8552 0.7645 0.2188; 0.6719 0.6621 0.4602; 0.8330 0.9169 0.4727; 0.6675 0.5028 0.7214; 0.8305 0.7498 0.7167; 0.6666 0.6672 0.9772; 0.8336 0.9183 0.9657"}}, "run_times": ["one route's r²SCAN+rVV10 relaxations and elastic bands in our DFT code, with starts and steps from PET-MAD (96 atoms): 1,067 s on 8 vCPUs (AMD EPYC 9755).", "a search for paths with PET-MAD, and its r²SCAN+rVV10 saddles in our DFT code, 2 runs (96 atoms): 2,755 to 5,789 s each on 16 vCPUs (AMD EPYC 9755).", "r²SCAN+rVV10 single points in our DFT code, with a search for lower electronic states and Bader charges (96 atoms): 908 s on 8 vCPUs (AMD EPYC 9755).", "the phases, bands and saddle relaxed again in r²SCAN, in our DFT code, with steps from PET-MAD (96 atoms): 1,707 s on 8 vCPUs (AMD EPYC 9755).", "r²SCAN single points in our DFT code, with a search for lower electronic states (96 atoms): 208 s on 8 vCPUs (AMD EPYC 9755).", "the phases, bands and saddle relaxed again in PBEsol, in our DFT code, with steps from PET-MAD (96 atoms): 811 s on 8 vCPUs (AMD EPYC 9755).", "PBEsol single points in our DFT code, with a search for lower electronic states (96 atoms): 150 s on 8 vCPUs (AMD EPYC 9755).", "the phases, bands and saddle relaxed again in LDA, in our DFT code, with steps from PET-MAD (96 atoms): 1,205 s on 8 vCPUs (AMD EPYC 9755).", "LDA single points in our DFT code, with a search for lower electronic states (96 atoms): 164 s on 8 vCPUs (AMD EPYC 9755).", "HSE06 single points in our DFT code, with a search for lower electronic states (96 atoms): 46 s on one H100.", "r²SCAN+rVV10 single points in our DFT code, with a search for lower electronic states and Berry phases (96 atoms): 307 s on 8 vCPUs (AMD EPYC 9755).", "r²SCAN single points in our DFT code, with a search for lower electronic states and Berry phases (96 atoms): 279 s on 8 vCPUs (AMD EPYC 9755).", "PBEsol single points in our DFT code, with a search for lower electronic states and Berry phases (96 atoms): 202 s on 8 vCPUs (AMD EPYC 9755).", "LDA single points in our DFT code, with a search for lower electronic states and Berry phases (96 atoms): 179 s on 8 vCPUs (AMD EPYC 9755)."]}